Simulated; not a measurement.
{"formula": "Ba2Au3In2", "space_group": "C2/m", "property": "plasma frequency and Fermi velocity", "method": {"name": "r²SCAN", "program": "The DFT code and BoltzTraP2 26.3.1", "known_error": "In our tests on 28 metals, its plasma frequencies missed the measured ones by 13% in the median and were mostly too high, most of all in the magnets Fe and FeSn, at 1.7 and 2.6 times the measured."}, "notes": ["BoltzTraP2 interpolated the bands from 7962 irreducible k-points. The sums over the Fermi surface are at 300 K, without spin–orbit coupling. The plasma frequency is Drude's, unscreened. All electrons are taken to have one mean free path λ, which isn't calculated. Correlations that make electrons heavier are left out."], "values": {"plasma_frequency_eV": 2.27, "rms_fermi_velocity_1e5_m_per_s": 3.78, "resistivity_times_mean_free_path_1e-16_ohm_m2": 39.8, "lowest_plasma_frequency_eV": 1.58, "highest_plasma_frequency_eV": 3.05, "resistivity_times_mean_free_path_along_best_axis_1e-16_ohm_m2": 23.7, "resistivity_times_mean_free_path_along_worst_axis_1e-16_ohm_m2": 69.6}, "structure": {"cell": {"a": 16.677, "b": 4.741, "c": 13.246, "beta": 124.61}, "sites": [["Ba", "4i", 0.1117, 0, 0.4546], ["Ba", "4i", 0.2265, 0, 0.8387], ["Au", "4i", 0.0975, 0, 0.9617], ["Au", "4i", 0.3438, 0, 0.6938], ["Au", "4i", 0.4395, 0, 0.3724], ["In", "4i", 0.1094, 0, 0.1776], ["In", "4i", 0.4498, 0, 0.1659]], "relaxed_in": "r²SCAN", "starting_structure": "a calculated one from the Alexandria database"}, "ground_state": {"method": "r²SCAN", "program": "dft", "energy_above_hull_meV_per_atom": 91, "magnetic_order": "none"}, "notes_on_the_results": {"notes": ["The plasma frequency is 3.05 eV along b, 1.90 at 6° from c and 1.58 at 6° from the normal to the bc plane, with a root mean square of 2.27. On their own k-mesh, these sums have 0.42 states per eV and atom at the Fermi level.", "The resistivity times λ is 23.7 × 10⁻¹⁶ Ω m² along b, 53.0 at 6° from c and 69.6 at 6° from the normal to the bc plane, with a harmonic mean of 39.8."]}, "run_times": {"this_property": ["r²SCAN single point with band energies, 22 runs (14 atoms, 108 k-points): from 13 s (bands at 144 k-points) to 3.0 min (bands at 885 k-points) on 16 vCPUs, summing to 26 min.", "BoltzTraP2, band interpolation and Boltzmann transport, 5 runs (14 atoms): from 2 s (8 bands, 55 irreducible k-points) to 40 s (9 bands, 2,732 irreducible k-points) on 4 vCPUs (AMD EPYC), summing to 53 s.", "BoltzTraP2, band interpolation and Boltzmann transport (14 atoms, 9 bands, 7,962 irreducible k-points): 4.2 min on 32 vCPUs (AMD EPYC).", "Together these used 9.1 vCPU-hours."]}}